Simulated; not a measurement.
{"formula": "Y3RhZn8", "space_group": "R3m", "property": "optical response and colour of a metal", "method": {"name": "r²SCAN", "program": "dft", "known_error": "In our tests on 21 metals, its reflectance near 633 nm missed the measured one by 4 percentage points in the median, but by 19 to 28 in copper, TiN and AuAl₂, and in an earlier test by 38 in VN."}, "notes": ["The spectrum is that of independent particles, without local fields or spin–orbit coupling. The free electrons' damping isn't calculated, but taken as 0.1 eV. The transitions between bands are smeared by 0.1 eV, and their lifetimes, which would smooth peaks and dips, are left out.", "A reflectance is a flat surface's at normal incidence, and the colour is that of its mirror reflection in daylight. They and ε are means over polarisations. The film is free-standing and has that mean ε, and the sunlight is AM1.5G. The sphere is far smaller than the wavelength, and a value for a range is a mean over photon energy. The dip is the lowest clear local minimum from 390 to 750 nm, and its place is only rough.", "The lowest plasmon is taken as the first energy at which ε₁ rises through zero with an ε₂ under 2, or under 5 if that zero is sharp. The strongest peak of energy loss can lie far higher. Over 8 eV ε₁ often grazes zero, so the plasmon can be many eV wide, and another zero could have counted. Its energy hasn't been tested against measurement."], "structure": {"cell": {"a": 5.221, "c": 26.534}, "sites": [["Y", "3a", 0, 0, 0], ["Y", "3a", 0, 0, 0.126], ["Y", "3a", 0, 0, 0.5163], ["Rh", "3a", 0, 0, 0.6213], ["Zn", "3a", 0, 0, 0.3163], ["Zn", "3a", 0, 0, 0.8195], ["Zn", "9b", 0.1676, 0.8324, 0.9039], ["Zn", "9b", 0.1686, 0.8314, 0.3978]], "relaxed_in": "r²SCAN", "starting_structure": "a calculated one from the Alexandria database"}, "values": {"unscreened_plasma_energy_of_free_electrons_eV": 2.8, "least_unscreened_plasma_energy_over_polarisations_eV": 1.91, "polarisation_of_plasmon_and_onset": "across c", "lowest_plasmon_eV": 13.63, "interband_onset_eV": null, "reflectance_percent": {"450 nm": 50, "550 nm": 55, "633 nm": 55, "650 nm": 55}, "permittivity_at_633_nm": {"ε1": -0.96, "ε2": 21}, "dip_in_reflectance": {"wavelength_nm": 390, "reflectance_percent": 46}, "interband_ε2": {"0.5 eV": 80, "0.75 eV": 52, "1 eV": 45, "1.25 eV": 32, "1.5 eV": 25, "2 eV": 21, "3 eV": 13, "5 eV": 7.7}, "plasmonic_quality_−ε1/ε2_at_633_nm": 0.05, "colour_CIELAB": {"L*": 79, "a*": 0, "b*": 5, "C*": 5}, "sunlight_absorbed_by_an_opaque_piece_percent": 41, "daylight_through_a_10_nm_film_percent": 24, "width_of_hyperbolic_range_eV": 0.0, "absorption_of_a_small_sphere_in_water_um2_per_um3": {"400 to 700 nm": 16, "700 to 1350 nm": 5.1}, "mean_interband_ε2_from_800_to_2500_nm": 44}, "ground_state": {"method": "r²SCAN", "program": "dft", "energy_above_hull_meV_per_atom": 91, "magnetic_order": "none"}, "notes_on_the_results": {"notes": ["The free electrons' plasma energy is 2.80 eV (3.2 across c and 1.9 along c). The plasmon is given for light polarised across c, where the crystal conducts best. That polarisation's ε₁ first rises through zero at 3.02 eV, but with an ε₂ of 13 that is too damped to count as a plasmon. The lowest zero that is sharp, or has little loss, is the plasmon at 13.63 eV.", "For light polarised across c, the ε₂ of the transitions between bands is already over 1 at 0.3 eV, the lowest energy that is looked at, so no onset is given. A clear window, in which it stays under 1 just above the plasmon, is looked for only where the plasmon lies under 5 eV.", "The absorption of a small sphere of it in water has no strong, clear peak between 0.5 and 5 eV, but rises to 69 μm² per μm³ by 5 eV. The sphere's plasmon needs ε₁ near −3.5 and a small ε₂.", "From 0.3 eV, the lowest energy that is looked at, to 0.63 eV, ε₁ is negative for one polarisation and positive for another, and that is the widest of several such stretches. But to count as hyperbolic it has to be larger in size than ε₂ in both, and no such range is 0.05 eV wide. Within that stretch it comes nearest at 0.41 eV, where ε is −43 + 102i across c and 39 + 105i along c."]}, "run_times": {"this_property": ["r²SCAN single point with independent-particle optics (12 atoms, 338 k-points, 169-point k-mesh for the optics, 158 bands, k·p interpolation between the k-points): 2.2 min on 4 vCPUs (Intel Xeon)."]}}